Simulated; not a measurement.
{"formula": "La2ScTiS6", "space_group": "P2_1/c", "property": "refractive index and optical absorption", "method": {"name": "r²SCAN by independent particles, moved to HSE06's gap, without excitons, local fields, phonons or spin–orbit coupling", "program": "dft", "known_error": "We have no test on magnets, and in our tests on 54 other crystals with direct gaps over 1.2 eV, it missed the refractive index measured below the gap by 3% on average."}, "notes": ["HSE06 can hold up moments and open a false gap in a compound that is really a metal, as many with one d electron or a mixed valence are.", "The onsets share the error of HSE06's gap. In our tests on 44 magnetic insulators of 3d metals, HSE06 missed the measured gap, mostly an edge of absorption, by 0.7 eV on average, and was usually too wide.", "The remaining notes are on the crystal's structure and ground state.", "r²SCAN can choose the wrong magnetic order, or give one to a crystal that really has none."], "caution": "Some of these results are doubtful; see the notes after them.", "structure": {"cell": {"a": 6.5, "b": 7.187, "c": 11.424, "beta": 123.85}, "sites": [["La", "4e", 0.2871, 0.0949, 0.7505], ["Sc", "2a", 0, 0, 0], ["Ti", "2d", 0.5, 0, 0.5], ["S", "4e", 0.1439, 0.0267, 0.2559], ["S", "4e", 0.2388, 0.6881, 0.0541], ["S", "4e", 0.3749, 0.1925, 0.0544]], "relaxed_in": "r²SCAN", "starting_structure": "a calculated one from the Alexandria database"}, "values": {"refractive_index_at_long_wavelengths": 2.64, "electronic_permittivity": 6.99, "refractive_index_at_589_nm": 2.82, "refractive_index_at_589_nm_by_polarisation": {"at 38° from a": 2.73, "at 45° from b": 2.93, "at 41° from c": 2.85}, "birefringence_at_long_wavelengths": 0.087, "birefringence_at_589_nm": 0.198, "abbe_number": null, "onset_of_direct_absorption_at_1_per_μm_eV": 1.95, "onset_above_band_gap_eV": 0.05, "onset_of_direct_absorption_at_10_per_μm_eV": 2.03, "direct_absorption_at_589_nm_per_μm": 13, "efficiency_of_an_ideal_solar_cell_0.5_μm_thick_by_direct_absorption_percent": 22.6}, "ground_state": {"method": "r²SCAN", "program": "dft", "energy_above_hull_meV_per_atom": 12, "magnetic_order": "antiferromagnetic", "kind_of_order_is_decided_in_this_method": false}, "notes_on_the_results": {"notes": ["Every transition is moved up by 1.42 eV, which makes the least direct gap 1.94 eV, as in HSE06. The band gap in HSE06 is 1.90 eV, and without phonons nothing is absorbed between the two.", "The transition across r²SCAN's least direct gap is weak: its Kane energy 2|p|²/m is 0.01 eV, as a mean over polarisations. The first transition at that point whose mean Kane energy is 1 eV or more lies 2.21 eV higher. But absorption is strong just above that gap, so the transition across the least direct gap doesn't describe the edge.", "The polarisations' onsets lie close together: their spread, from where one reaches 1 per μm to where all do, is 0.03 eV.", "Up to 9 eV, the mean ε₂, smoothed, has peaks of 2.4 at 2.1 eV, 1.5 at 2.9 eV, 8.4 at 5.6 eV and 8.0 at 7.3 eV.", "Light of 589 nm lies above the direct gap, so the index there is the real part of a complex one, which we haven't tested and which can change fast with the wavelength. The mean index doesn't rise from 656 nm to 486, where it is 3.00 and 2.81, so it has no Abbe number.", "Sunlight (AM1.5G) offers 17.0 mA/cm² above the band gap of 1.90 eV, of which a film 500 nm thick on a mirror, with no reflection at its front, absorbs 15.4. With only the radiative loss of a perfect absorber with that gap, a film's efficiency would be 22.6%. That is as uncertain as the absorption near the edge.", "The shift exceeds the gap that it corrects, so the strength of the absorption near the edge is uncertain. Where that absorption is strong, the index is uncertain too, even at long wavelengths. In a magnet one shift for all transitions is crude, and those within an ion's own shell, which colour many such crystals, are missing. r²SCAN misplaces the f levels of La, so the transitions from or to them are unreliable.", "The remaining notes are on the crystal's structure and ground state.", "The magnetic order is undecided, since the lowest states are too close to rank with confidence.", "The gap depends on the order: in r²SCAN and on the same k-points, another state, with a net moment of 1.0 μB per formula unit, has a gap that is 0.23 eV narrower.", "Without a U, the gap in r²SCAN of a compound with moments on an open d shell can be several times too narrow."]}, "run_times": {"this_property": ["HSE06 single point with band energies (40 atoms, 9 k-points, bands at 12 k-points, spin-polarised): 4.4 min on 32 vCPUs (AMD EPYC).", "r²SCAN single point with independent-particle optics, 2 runs (40 atoms, 48 k-points, spin-polarised): 2.8 min (1 k-point for the optics, 193 empty bands) and 2.9 h (301 empty bands) on 16 vCPUs (AMD EPYC).", "Together these used 50 vCPU-hours."]}}